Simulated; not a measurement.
{"formula": "FrCuCoS2", "space_group": "I-4m2", "property": "refractive index and optical absorption", "method": {"name": "r²SCAN by independent particles, moved to HSE06's gap, without excitons, local fields, phonons or spin–orbit coupling", "program": "dft", "known_error": "We have no test on magnets, and in our tests on 54 other crystals with direct gaps over 1.2 eV, it missed the refractive index measured below the gap by 3% on average."}, "notes": ["HSE06 can open a false gap in a magnetic chalcogenide, pnictide or intermetallic compound of V, Cr, Fe, Co or Ni that is really a metal, or make a real gap far too wide: in one of our tests three times the measured one.", "The onsets share the error of HSE06's gap. In our tests on 44 magnetic insulators of 3d metals, HSE06 missed the measured gap, mostly an edge of absorption, by 0.7 eV on average, and was usually too wide.", "The remaining notes are on the crystal's structure and ground state.", "Nearly all the compounds of Fr from which the hull is built are copies of like elements' compounds, so a missing competing phase is likelier than usual.", "r²SCAN's large moments can open a gap in a chalcogenide or pnictide of Fe, Co or Ni that is really a metal, as FeSe is, though a real gap may also be over twice as wide.", "r²SCAN can choose the wrong magnetic order, or give one to a crystal that really has none."], "caution": "Some of these results are doubtful; see the notes after them.", "values": {"refractive_index_at_long_wavelengths": 2.39, "electronic_permittivity": 5.69, "refractive_index_at_589_nm": 2.63, "refractive_index_at_589_nm_by_polarisation": {"across c": 2.8, "along c": 2.26}, "birefringence_at_long_wavelengths": 0.332, "birefringence_at_589_nm": 0.539, "abbe_number": null, "onset_of_direct_absorption_at_1_per_μm_eV": 2.59, "onset_above_band_gap_eV": 0.44, "onset_of_direct_absorption_at_10_per_μm_eV": 2.72, "direct_absorption_at_589_nm_per_μm": 0, "efficiency_of_an_ideal_solar_cell_0.5_μm_thick_by_direct_absorption_percent": 8.8}, "structure": {"cell": {"a": 3.991, "c": 14.271}, "sites": [["Fr", "2a", 0, 0, 0], ["Cu", "2c", 0, 0.5, 0.25], ["Co", "2d", 0, 0.5, 0.75], ["S", "4e", 0, 0, 0.3371]], "relaxed_in": "r²SCAN", "starting_structure": "a guess, made by putting other elements into another crystal's structure, with its cell estimated from like compounds, by learned potentials and a fit to DFT's volumes"}, "ground_state": {"method": "r²SCAN", "program": "dft", "energy_above_hull_meV_per_atom": 1, "magnetic_order": "antiferromagnetic"}, "notes_on_the_results": {"notes": ["Every transition is moved up by 1.47 eV, which makes the least direct gap 2.53 eV, as in HSE06. The band gap in HSE06 is 2.15 eV, and without phonons nothing is absorbed between the two.", "The transition across r²SCAN's least direct gap is forbidden or nearly so: its Kane energy 2|p|²/m is under 0.01 eV. No transition at that point up to 3.0 eV higher has a mean Kane energy of 1 eV.", "The polarisations' onsets lie close together: their spread, from where one reaches 1 per μm to where all do, is 0.02 eV.", "Up to 10 eV, the mean ε₂, smoothed by 0.1 eV, has peaks of 6.7 at 3.2 eV, 3.8 at 4.3 eV, 3.9 at 5.4 eV and 5.9 at 7.9 eV.", "The mean index rises by 0.4314 from 656 to 486 nm, for an Abbe number of 3.8, which doesn't count, since the crystal absorbs at or near those wavelengths.", "Sunlight (AM1.5G) offers 11.6 mA/cm² above the band gap of 2.15 eV, of which a film 500 nm thick on a mirror, with no reflection at its front, absorbs 5.2 by direct transitions. With only the radiative loss of a perfect absorber with that gap, a film's efficiency would be 8.8%. With so indirect a gap a real film also absorbs with a phonon's help, as silicon does, and could be far more efficient. That is as uncertain as the absorption near the edge.", "The shift exceeds the gap that it corrects, so the strength of the absorption near the edge is uncertain. Where that absorption is strong, the index is uncertain too, even at long wavelengths. In a magnet one shift for all transitions is crude, and those within an ion's own shell, which colour many such crystals, are missing.", "The order of its spins splits polarisations that the given structure makes alike, so the spread of the onsets is unsure, and the birefringence may owe something to that order."]}, "run_times": {"this_property": ["HSE06 single point with band energies (10 atoms, 36 k-points, bands at 6 k-points, spin-polarised): 46 s on 32 vCPUs (Intel Xeon).", "r²SCAN single point with independent-particle optics, 2 runs (10 atoms, 160 k-points, spin-polarised): 2.4 min (1 k-point for the optics, 26 empty bands) and 25 min (53 empty bands, k·p interpolation between the k-points) on 4 vCPUs (Intel Xeon).", "Together these used 2.2 vCPU-hours."]}}